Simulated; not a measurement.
{"formula": "NaHgNpBr6", "space_group": "P312", "property": "magnetic ground state among collinear orders", "method": {"name": "r²SCAN+U (U = 1 eV on Np)", "program": "dft", "known_error": "Our tests don't give its error for the magnetic order of a compound of Np or Pu, and it can choose the wrong order, or give one to a crystal that really has none."}, "notes": ["The moments are spins alone, and a site's is that within a sphere whose radius is about 0.4 of its atom's shortest bond.", "The values with spin–orbit coupling rest on a further run, with no atom moved and the spins started along c. All the others leave it out. A small change in an actinide's spin doesn't show that the coupling matters little.", "The moments on neptunium are the spins alone, without the orbital moment, which opposes the spin and is usually as large or larger. The real moments on neptunium, and their order, may be quite different, or they may vanish.", "With spin–orbit coupling a gap in r²SCAN+U is usually too narrow, so it needn't be nearer the real one than the gap without."], "caution": "Some of these results are doubtful; see the notes after them.", "structure": {"cell": {"a": 7.226, "c": 6.379}, "sites": [["Na", "1a", 0, 0, 0], ["Hg", "1d", "1/3", "2/3", 0.5], ["Np", "1e", "2/3", "1/3", 0], ["Br", "6l", 0.3357, -0.002, 0.7438]], "relaxed_in": "r²SCAN+U (U = 1 eV on Np)", "starting_structure": "a calculated one from the Alexandria database"}, "values": {"magnetic_order": "antiferromagnetic", "kind_of_order_is_decided_in_this_method": false, "net_moment_μB_per_formula_unit": 0.0, "site_moments_μB": {"Np": [3.76, -3.76]}, "with_spin_orbit": {"sizes_of_spin_moments_μB": {"Np": 3.63}}, "without_it_on_the_same_k_points": {"sizes_of_spin_moments_μB": {"Np": 3.76}}, "list_of_orders": [{"order": "the ground state's order (spins opposed in none of the Np–Np pairs at 6.34 Å and 2/3 at 7.25 Å)", "energy_meV_per_magnetic_atom": -1.9}, {"order": "spins opposed in all of the Np–Np pairs at 6.34 Å and 2/3 at 7.25 Å", "energy_meV_per_magnetic_atom": -0.9}, {"order": "spins opposed in all of the Np–Np pairs at 6.34 Å and none at 7.25 Å", "energy_meV_per_magnetic_atom": -0.5}, {"order": "parallel spins", "energy_meV_per_magnetic_atom": 0}]}, "ground_state": {"method": "r²SCAN+U", "program": "dft", "energy_above_hull_meV_per_atom": 80}, "notes_on_the_results": {"notes": ["By their coarse meshes of k-points, the list's energies can be several meV off.", "The crystal's relaxation moved far from the starting structure.", "The magnetic order is undecided, since the orders that were compared may have ended in different structures or states. The values are for the one that ends lowest. Spins are parallel out to 6.38 Å, and opposed in 2/3 of the Np–Np pairs at 7.23 Å and in 2/3 at 9.64 Å. The spins form alternating (100) layers, 6.3 Å apart. With its spins parallel, the net moment is 4.00 μB per formula unit, which counts the spin outside the spheres too.", "This is the lowest state found from eight collinear starts. The list's distances and energies, per Np, are from rougher runs with fewer k-points, on the structure relaxed from parallel spins. With the two compared states relaxed and with the full k-points, this state lies 45 meV per Np below parallel spins.", "An order of the f orbitals strains the crystal by up to 0.6% and shifts atoms by up to 0.02 Å, which is averaged out in the structure that is given.", "The spins lie far apart for so large a coupling. So the final difference probably comes from a distortion or a state that only one of the orders reached.", "The electrons with a U may settle in several states, and this is the lowest that a search found in this cell. The orbitals with a U have less symmetry than the starting structure, and the atoms were free to follow."]}}